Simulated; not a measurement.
{"formula": "Ba5PtSe4", "space_group": "I4/mmm", "property": "refractive index and optical absorption", "method": {"name": "r²SCAN+rVV10 by independent particles, moved to HSE06's gap, without excitons, local fields, phonons or spin–orbit coupling", "program": "dft", "known_error": "In our tests on 54 crystals with direct gaps over 1.2 eV, it missed the refractive index measured below the gap by 3% on average, while Abbe numbers were about a quarter too high, and absorption near the edge was often only half the measured."}, "notes": ["If p, d or f levels of Pt form a band edge, spin–orbit coupling mixes them, which can shrink the spread between polarisations.", "The onsets share the error of HSE06's gap. In our tests on nine compounds of Pd, Pt or Ir without moments, none an oxide, fluoride or chloride, HSE06 missed the measured gap by 0.3 eV on average, either way.", "Coordinates of k are in the reciprocal axes of the conventional cell.", "The remaining notes are on the crystal's structure and ground state.", "The gap in r²SCAN+rVV10 is typically 20 to 30% too narrow, by our tests.", "With spin–orbit coupling a gap in r²SCAN+rVV10 is usually too narrow, so it needn't be nearer the real one than the gap without."], "caution": "Some of these results are doubtful; see the notes after them.", "values": {"refractive_index_at_long_wavelengths": 2.46, "electronic_permittivity": 6.07, "refractive_index_at_589_nm": 2.82, "refractive_index_at_589_nm_by_polarisation": {"across c": 2.86, "along c": 2.74}, "birefringence_at_long_wavelengths": 0.059, "birefringence_at_589_nm": 0.124, "abbe_number": null, "onset_of_direct_absorption_at_1_per_μm_eV": 1.88, "onset_above_band_gap_eV": 0.0, "onset_of_direct_absorption_at_10_per_μm_eV": 2.77, "direct_absorption_at_589_nm_per_μm": 6.5, "efficiency_of_an_ideal_solar_cell_0.5_μm_thick_by_direct_absorption_percent": 25.3}, "structure": {"cell": {"a": 4.64, "c": 32.767}, "sites": [["Ba", "2a", 0, 0, 0], ["Ba", "4e", 0, 0, 0.1997], ["Ba", "4e", 0, 0, 0.4022], ["Pt", "2b", 0, 0, 0.5], ["Se", "4e", 0, 0, 0.0994], ["Se", "4e", 0, 0, 0.3009]], "relaxed_in": "r²SCAN+rVV10", "starting_structure": "a calculated one from the Alexandria database"}, "ground_state": {"method": "r²SCAN+rVV10", "program": "dft", "energy_above_hull_meV_per_atom": 42, "magnetic_order": "none"}, "notes_on_the_results": {"notes": ["Every transition is moved up by 0.17 eV, which makes the least direct gap 1.88 eV, as in HSE06. That is also its band gap.", "The transition across r²SCAN+rVV10's least direct gap, at the zone-boundary point k = (0.5, 0, 0.5), is allowed: its Kane energy 2|p|²/m is 3.29 eV, as a mean over polarisations (4.9 across c and 0.01 along c).", "Some polarisation reaches 1 per μm at 1.88 eV, and at 2.16 eV all of them do, a spread of 0.27 eV. By axis, it is first reached at 1.88 eV across c and 2.16 eV along c.", "Up to 9 eV, the mean ε₂, smoothed, has peaks of 7.8 at 3.5 eV and 7.5 at 6.7 eV.", "Light of 589 nm lies above the direct gap, so the index there is the real part of a complex one, which we haven't tested and which can change fast with the wavelength. The mean index doesn't rise from 656 nm to 486, where it is 2.99 and 2.81, so it has no Abbe number.", "Sunlight (AM1.5G) offers 17.4 mA/cm² above the band gap of 1.88 eV, of which a film 500 nm thick on a mirror, with no reflection at its front, absorbs 17.4. With only the radiative loss of a perfect absorber with that gap, a film's efficiency would be 25.3%.", "Spin–orbit coupling, which is left out, narrows the least direct gap by 0.13 eV, and may move the onsets by as much."]}, "run_times": {"this_property": ["HSE06 single point with band energies (10 atoms, 25 k-points, bands at 5 k-points): 27 s on 16 vCPUs (AMD EPYC).", "r²SCAN+rVV10 single point with independent-particle optics, 2 runs (10 atoms, 49 k-points): 33 s (1 k-point for the optics, 51 empty bands) and 6.8 min (91 empty bands) on 4 vCPUs (AMD EPYC).", "Together these used 37 vCPU-minutes."]}}